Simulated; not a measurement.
{"formula": "K6ZnBi5", "space_group": "Pmmn", "property": "relaxed structure and formation energy", "method": {"name": "r²SCAN+rVV10", "program": "dft"}, "notes": ["A learned potential took the relaxation's first steps, and DFT finished it. No distortion of lower symmetry was looked for, except any that an order of spins or orbitals brings, so the crystal may be unstable against one.", "The hull is built from a list of measured and predicted phases of these elements, in the same method. Most of those were relaxed by a learned potential and then loosely by DFT, which in a few left the potential's cell as it was.", "Without spin–orbit coupling, which lowers free atoms of Tl, Pb, Bi and Po, the cohesive energy is too high.", "The states at the Fermi level are averaged over about 0.1 eV.", "A label such as K1 counts that element's sites, in the structure's order.", "The formation energy is relative to bcc K, hcp Zn and rhombohedral Bi.", "Our list of phases has no other structure of this formula, so none was compared."], "values": {"formation_energy_eV_per_atom": -0.467, "energy_above_hull_meV_per_atom": 0, "cohesive_energy_eV_per_atom": 2.13, "band_gap_eV": 0.0, "states_at_fermi_level_per_eV_per_atom": 0.21, "unenhanced_sommerfeld_coefficient_mJ_per_K2_per_mol_of_atoms": 0.5, "density_g_per_cm3": 4.67, "volume_Å3_per_atom": 39.83, "magnetic_order": "none", "formation_energy_with_spin_orbit_eV_per_atom": -0.477, "band_gap_with_spin_orbit_eV": 0.0, "states_at_fermi_level_with_spin_orbit_per_eV_per_atom": null, "dimensions_of_bonding": 3, "is_polar": false, "nearest_neighbours_Å": {"Zn–Bi": 2.65, "Bi–Bi": 2.97, "K–Bi": 3.56}, "neighbours": {"K1": "6 Bi (2 at 3.57 and 4 at 3.80 Å) and 7 K (1 at 4.06, 2 at 4.31 and 4 at 4.55 Å)", "K2": "8 Bi (4 at 3.66 and 4 at 3.68 Å), 2 Zn at 3.68 Å and 5 K (1 at 4.06, 2 at 4.12 and 2 at 4.14 Å)", "K3": "5 Bi (1 at 3.56, 2 at 3.72 and 2 at 3.80 Å), 2 Zn at 3.58 Å and 5 K at 4.01 to 4.31 Å", "K4": "6 Bi at 3.66 to 3.93 Å and 5 K (1 at 4.14, 2 at 4.28 and 2 at 4.55 Å)", "Zn": "3 Bi (1 at 2.65 and 2 at 2.70 Å) and 6 K (4 at 3.58 and 2 at 3.68 Å)", "Bi1": "1 Zn at 2.65 Å and 8 K (2 at 3.57, 4 at 3.72 and 2 at 3.80 Å)", "Bi2": "1 Zn at 2.70 Å, 1 Bi at 2.97 Å (Zn–Bi–Bi 109°) and 7 K at 3.56 to 3.80 Å", "Bi3": "2 Bi at 2.97 and 3.03 Å (104° apart) and 7 K (3 at 3.66, 2 at 3.80 and 2 at 3.93 Å)"}, "lowest_mixture_of_other_formulas": [{"formula": "KBi", "space_group": "P2_1/c", "share_of_atoms": 0.583, "formation_energy_eV_per_atom": -0.477, "structure_is_from": "the Materials Project"}, {"formula": "K4ZnBi2", "space_group": "C222_1", "share_of_atoms": 0.292, "formation_energy_eV_per_atom": -0.469, "structure_is_from": "the Materials Project"}, {"formula": "KZnBi", "space_group": "P6_3/mmc", "share_of_atoms": 0.125, "formation_energy_eV_per_atom": -0.362, "structure_is_by_analogy": true}], "energy_above_that_mixture_meV_per_atom": -7}, "structure": {"origin_choice": 2, "cell": {"a": 5.477, "b": 15.207, "c": 11.477}, "sites": [["K", "2a", 0.25, 0.25, 0.1072], ["K", "2a", 0.25, 0.25, 0.7532], ["K", "4e", 0.25, 0.1181, 0.4393], ["K", "4e", 0.25, 0.518, 0.8153], ["Zn", "2b", 0.25, 0.75, 0.4615], ["Bi", "2b", 0.25, 0.75, 0.6927], ["Bi", "4e", 0.25, 0.6016, 0.3316], ["Bi", "4e", 0.25, 0.6504, 0.0812]], "relaxed_in": "r²SCAN+rVV10", "before_relaxation": {"source": "a calculated one from the Materials Project", "space_group": "Pmmn", "origin_choice": 2, "cell": {"a": 5.543, "b": 15.38, "c": 11.597}, "sites": [["K", "2a", 0.25, 0.25, 0.1093], ["K", "2a", 0.25, 0.25, 0.7543], ["K", "4e", 0.25, 0.1183, 0.4389], ["K", "4e", 0.25, 0.5183, 0.814], ["Zn", "2b", 0.25, 0.75, 0.4606], ["Bi", "2b", 0.25, 0.75, 0.6909], ["Bi", "4e", 0.25, 0.6028, 0.3301], ["Bi", "4e", 0.25, 0.6513, 0.0815]]}}, "notes_on_the_results": {"notes": ["The values with spin–orbit coupling rest on a further run, with no atom moved. All the others leave it out. The states vary steeply with energy near the Fermi level, so their average can be far from the density at that level itself.", "The relaxed crystal is itself among the listed phases, one from the Materials Project, and the Materials Project or the COD lists a sample in its space group.", "No moments survive from a start with parallel spins. The first, coarse run had moments, which died in the relaxation."], "on_the_method": {"known_error": "On compounds with a large volume per atom in our tests, it missed measured formation enthalpies by 0.06 eV per atom and volumes by 1.7% on average. Its competing phases and elements may have used any of our builds. Put on one zero, their energies agreed within 0.13 meV per atom in nine of ten, but about one magnetic run in fifty ended in another state."}}, "run_times": {"relaxation_and_ground_state": ["The learned potential PET-MAD, first guess at the structure, which DFT may not use (24 atoms): 12 s on 4 vCPUs (AMD EPYC).", "r²SCAN+rVV10 single point, 3 runs (24 atoms): from 35 s (40 k-points, light settings) to 64 s (8 k-points, spin-polarised) on 4 vCPUs, summing to 2.7 min.", "r²SCAN+rVV10 relaxation, 2 runs (24 atoms, 40 k-points, spin-polarised, 7 steps): 47 s to 1.8 min each on 16 vCPUs.", "r²SCAN+rVV10 relaxation (24 atoms, 120 k-points, 2 steps): 4 s on one H100 GPU.", "r²SCAN+rVV10 single point with band energies (24 atoms, 60 k-points, bands at 77 k-points): 51 s on 16 vCPUs (AMD EPYC).", "r²SCAN+rVV10 single point with density of states (24 atoms, 30 k-points, 240-point k-mesh for the density of states): 2.4 min on 4 vCPUs (Intel Xeon 6975P-C).", "r²SCAN+rVV10+SOC single point with density of states (24 atoms, 30 k-points, 240-point k-mesh for the density of states): 88 s on 16 vCPUs (AMD EPYC).", "Together these used 1.7 vCPU-hours and 4 s of an H100."]}}